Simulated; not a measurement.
{"material": "amorphous Sb₃₀As₁₈Ge₇Se₄₅", "family": "infrared chalcogenide glasses", "design": {"base": "Se", "second": "Ge", "second_percent": 7, "third": "Sb", "third_percent": 30, "fourth": "As", "fourth_percent": 18}, "nominal_atomic_percent": {"As": 18.0, "Ge": 7.0, "Sb": 30.0, "Se": 45.0}, "method": "One cell of this glass, which learned potentials quenched from the melt and DFT then relaxed. One cell's values scatter about the glass's. The melts were cooled under a load, which was chosen to bring six trial glasses near their measured densities. So fast a quench leaves more disorder than a real glass has, and the composition may really crystallise or unmix. VASP then calculated the cells in r²SCAN+rVV10 at one k-point, without spin. A cell counts as relaxed if no force is over 0.15 eV/Å. A learned potential proposes how the ions follow a strain or a field, and directions in which it slides are pinned. That can leave one cell's modulus a fifth too high. The moduli are Voigt's averages, an upper bound. Neighbours are counted within 0.4 Å of the sum of their covalent radii but not across four-membered rings, and their means are over the atoms. The mean bond length averages each kind of bond's median. The formation energy is from the elements' crystals and molecules, whose runs had their own cutoff and k-meshes, with no correction. The electrons' responses are plain r²SCAN's. The spectrum is of independent electrons on a finer mesh, with the empty bands raised by HSE06's shift. Tauc's line is fitted where α is 100,000 to 400,000 per cm. The index is at 1550 nm, from that spectrum alone. The index leaves out the defects' absorption, below the Tauc gap or under 0.25 eV in r²SCAN. A nearly gapless cell's index can be a fifth from the others'.", "check_against_measurements": {"summary": "Against measurements on chalcogenide films and glasses, this method's mean error, and its root-mean-square error in a change, were: density 3% low and 4% (32 cases, and 1 with no value); Young's modulus 14% low and 20% (32 cases); index 7% high and 11% (18 cases); dielectric constant κ 4% high and 24% (8 cases, and 2 with no value); Tauc gap 22% low and 29% (27 cases). Over amorphous materials of all sorts, they were 1% high and 2% for 50 bond lengths, and 1% high and 13% for 53 coordination numbers. Between like materials the Tauc gap did no better than predicting no change. There were too few cases to judge dielectric constant κ. No formation energy or thermal conductivity was compared.", "properties": {"density": {"bar": "met", "least_change_taken_as_resolved": "10%"}, "Young's modulus": {"bar": "missed, with an error in a change of 20%, against a bar of 13% and 44% for predicting no change", "least_change_taken_as_resolved": "22%"}, "refractive index": {"bar": "missed, with an error in a change of 11%, against a bar of 3.5% and 22% for predicting no change", "least_change_taken_as_resolved": "13%"}, "mean bond length": {"bar": "missed, with an error in a change of 2.7% among films, against a bar of 2% and 22% for predicting no change", "least_change_taken_as_resolved": "4%"}, "mean coordination number": {"bar": "missed, with an error in a change of 13% (15% among films), against a bar of 10% and 69% for predicting no change", "least_change_taken_as_resolved": "17%"}}, "failed": {"Tauc gap, between like materials": "an error in a change of 29%, against a bar of 9% and 24% for predicting no change"}}, "atoms_in_the_cell": {"As": 18, "Ge": 7, "Sb": 30, "Se": 45}, "density_g_per_cm3": 5.105, "youngs_modulus_gpa": 21.853, "mean_coordination": 2.72, "mean_bond_length_angstrom": 2.585, "formation_energy_ev_per_atom": -0.108, "bulk_modulus_gpa": 17.722, "shear_modulus_gpa": 8.441, "failures": [], "structure_from_the_learned_potential": {"cubic_cell_side_angstrom": 14.297, "positions_angstrom": {"As": [[6.252, 5.403, 3.152], [7.326, 3.986, 13.322], [1.463, 5.383, 9.829], [2.468, 5.843, 2.222], [4.148, 6.441, 3.891], [1.897, 7.164, 11.502], [3.815, 8.49, 10.683], [7.399, 1.486, 12.681], [4.855, 0.923, 4.46], [3.634, 4.641, 0.442], [5.226, 12.815, 1.223], [12.313, 3.03, 10.744], [2.796, 13.875, 4.287], [12.616, 8.916, 6.496], [13.998, 10.874, 5.871], [3.377, 12.108, 2.661], [6.814, 6.825, 1.253], [5.546, 3.637, 1.6]], "Ge": [[10.935, 13.099, 6.634], [0.603, 12.361, 11.935], [2.09, 3.809, 3.625], [1.475, 3.663, 11.556], [12.579, 3.498, 13.115], [7.292, 5.907, 7.362], [5.153, 12.301, 6.63]], "Sb": [[14.276, 8.793, 10.703], [4.391, 3.802, 8.987], [12.325, 4.403, 3.18], [14.144, 7.752, 1.415], [9.656, 7.673, 1.438], [12.771, 11.035, 3.492], [9.44, 8.234, 5.137], [3.528, 10.522, 12.429], [3.164, 1.343, 7.994], [1.146, 12.067, 1.18], [10.752, 0.035, 13.137], [0.199, 1.517, 10.669], [8.231, 2.613, 6.714], [6.288, 0.102, 10.125], [1.834, 6.996, 5.689], [5.155, 6.436, 13.471], [10.727, 1.092, 3.399], [9.055, 4.633, 11.315], [3.403, 0.466, 10.776], [11.558, 10.857, 12.345], [3.646, 1.926, 2.33], [5.899, 9.273, 1.741], [7.817, 8.78, 9.908], [10.694, 5.347, 13.649], [11.458, 10.01, 8.702], [13.062, 5.368, 9.575], [12.735, 1.625, 5.502], [3.023, 9.547, 8.339], [7.904, 10.811, 13.222], [6.734, 13.755, 3.257]], "Se": [[12.513, 7.055, 11.524], [10.878, 1.031, 7.447], [13.455, 6.662, 3.673], [12.185, 4.126, 5.744], [0.351, 10.157, 12.967], [7.037, 7.86, 6.034], [3.758, 7.234, 7.404], [5.924, 11.432, 11.716], [0.047, 7.688, 7.633], [9.464, 2.03, 11.394], [10.317, 12.987, 4.347], [12.768, 12.761, 10.98], [8.466, 0.266, 0.132], [12.44, 1.529, 0.141], [5.936, 4.174, 6.406], [8.688, 9.639, 3.041], [2.827, 12.436, 6.257], [1.815, 4.427, 5.943], [4.439, 8.799, 3.784], [11.927, 8.967, 0.898], [9.586, 11.31, 7.404], [8.222, 8.286, 12.458], [0.485, 4.293, 13.649], [9.684, 6.15, 3.57], [0.653, 2.243, 8.256], [9.304, 11.784, 11.263], [2.223, 12.206, 10.198], [6.113, 0.038, 7.443], [3.806, 8.597, 0.087], [6.576, 6.47, 9.582], [6.443, 11.631, 4.763], [11.352, 12.177, 0.261], [6.658, 2.681, 9.71], [4.85, 0.568, 0.119], [0.724, 9.59, 3.066], [0.054, 2.735, 2.91], [9.015, 3.886, 0.721], [1.355, 13.894, 13.548], [5.382, 10.706, 8.334], [8.667, 2.51, 4.123], [10.008, 7.857, 8.836], [3.84, 3.235, 11.676], [13.912, 13.294, 2.905], [9.428, 4.909, 7.281], [13.21, 12.714, 7.181]]}}, "structure_relaxed_by_dft": {"cubic_cell_side_angstrom": 14.339, "positions_angstrom": {"As": [[6.158, 5.518, 3.251], [7.377, 3.972, 13.489], [1.503, 5.439, 9.929], [2.422, 5.915, 2.191], [4.037, 6.592, 3.902], [1.834, 7.231, 11.615], [3.779, 8.547, 10.779], [7.368, 1.502, 12.715], [4.887, 0.934, 4.408], [3.657, 4.775, 0.417], [5.181, 12.938, 1.057], [12.362, 3.028, 10.838], [2.793, 13.983, 4.237], [12.705, 8.857, 6.596], [14.106, 10.785, 5.915], [3.39, 12.254, 2.583], [6.793, 6.927, 1.338], [5.486, 3.754, 1.657]], "Ge": [[10.974, 13.069, 6.586], [0.544, 12.345, 11.996], [2.093, 3.838, 3.637], [1.492, 3.626, 11.593], [12.687, 3.387, 13.231], [7.341, 6.004, 7.393], [5.148, 12.374, 6.572]], "Sb": [[14.201, 8.792, 10.824], [4.451, 3.805, 8.973], [12.319, 4.416, 3.213], [14.203, 7.665, 1.382], [9.695, 7.658, 1.382], [12.859, 10.87, 3.513], [9.504, 8.139, 5.101], [3.55, 10.672, 12.421], [3.183, 1.352, 8.024], [1.135, 12.064, 1.151], [10.776, 0.029, 13.173], [0.182, 1.511, 10.63], [8.316, 2.683, 6.775], [6.345, 0.167, 10.114], [1.829, 7.046, 5.833], [5.178, 6.627, 13.564], [10.719, 1.065, 3.393], [9.187, 4.667, 11.528], [3.496, 0.504, 10.864], [11.46, 10.863, 12.353], [3.616, 1.958, 2.312], [5.892, 9.381, 1.81], [7.926, 8.851, 9.927], [10.835, 5.235, 13.889], [11.494, 10.069, 8.698], [13.14, 5.357, 9.678], [12.8, 1.552, 5.476], [3.063, 9.575, 8.385], [7.817, 11.044, 13.15], [6.728, 13.81, 3.101]], "Se": [[12.543, 6.945, 11.705], [10.929, 0.965, 7.42], [13.486, 6.673, 3.681], [12.212, 4.054, 5.781], [0.365, 10.165, 13.089], [7.075, 7.912, 6.013], [3.767, 7.212, 7.535], [5.908, 11.353, 11.442], [0.09, 7.738, 7.86], [9.461, 2.052, 11.419], [10.363, 12.987, 4.297], [12.765, 12.741, 11.015], [8.457, 0.214, 0.081], [12.41, 1.463, 0.276], [5.985, 4.218, 6.478], [8.779, 9.617, 3.031], [2.821, 12.463, 6.165], [1.859, 4.463, 5.958], [4.398, 8.928, 3.832], [11.995, 8.938, 0.864], [9.611, 11.264, 7.324], [8.29, 8.486, 12.531], [0.582, 4.093, 13.769], [9.697, 6.076, 3.499], [0.707, 2.357, 8.258], [9.319, 11.921, 11.195], [2.189, 12.217, 10.269], [6.147, 0.056, 7.406], [3.819, 8.709, 0.139], [6.677, 6.535, 9.646], [6.517, 11.749, 4.73], [11.192, 12.148, 0.236], [6.713, 2.757, 9.763], [4.87, 0.695, 14.311], [0.796, 9.572, 2.976], [0.034, 2.74, 2.949], [9.067, 3.775, 0.835], [1.275, 13.923, 13.591], [5.437, 10.699, 8.2], [8.65, 2.444, 4.194], [10.127, 7.872, 8.944], [3.865, 3.183, 11.705], [13.862, 13.198, 2.862], [9.49, 5.041, 7.176], [13.268, 12.668, 7.137]]}}, "run_times": ["melt and quench on a learned NEP in LAMMPS, and an anneal on PET-MAD-S 1.6, 6 runs (100 atoms): 1,129 to 1,522 s each on 4 vCPUs (AMD EPYC).", "r²SCAN+rVV10 relaxation in VASP, 6 runs (100 atoms): 664 to 2,199 s each on 16 vCPUs (AMD EPYC).", "r²SCAN response to a field in VASP, 3 runs (100 atoms): 2,315 to 3,034 s each on 16 vCPUs (AMD EPYC).", "r²SCAN+rVV10 force constants in VASP, 3 runs (100 atoms): 600 to 1,063 s each on 16 vCPUs (AMD EPYC).", "r²SCAN+rVV10 elastic constants in VASP, 6 runs (100 atoms): 893 to 3,780 s each on 16 vCPUs (AMD EPYC, Intel Xeon).", "HSE06 levels in VASP, 4 runs (100 atoms): 156 to 261 s each on 16 vCPUs (AMD EPYC).", "r²SCAN optical spectrum in VASP, 4 runs (100 atoms): 608 to 885 s each on 16 vCPUs (AMD EPYC).", "r²SCAN response to a field in VASP, with no result: 13,025 s on 16 vCPUs (AMD EPYC)."]}